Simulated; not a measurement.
{"material": "amorphous SiO₂/largely crystalline HfO₂ with an oxide layer of 50% Al and 50% Lu", "family": "dipole layers between amorphous silica and largely crystalline hafnia", "design": {"dopant": "Al", "codopant": "Lu", "share": 50}, "added_cations_1e14_per_cm2": {"Al": 3.63, "Lu": 3.63}, "method": "Learned potentials made this structure. NEP89 quenched the two films, and PET-MAD relaxed them, and then, with every mass set to 25 u, melted the middle of the stack at 5000 K, held it at 3200 K for 4.5 ps, cooled it to 1400 K in 9 ps and then to 100 K, and relaxed it. r²SCAN at 500 eV (PAW, Γ point, dipole correction) then relaxed it for up to 12 steps, towards 0.12 eV/Å. Atoms tagged 0 stayed where the potentials put them, and those tagged 2 moved as one body. The undoped stacks' and crystalline oxides' values were calculated beforehand in the DFT code, with the same PAW files. A threshold shift is the vacuum step of a blank, which is the same stack with a layer of HfO₂, less this stack's.", "check_against_measurements": "This method missed its check: for six elements, differences between mean shifts were 0.32 V off, where 0.25 was allowed and predicting no change gives 0.44. That supports a large change's direction, and not its size. The other quantities are unchecked. Measured with Al alone, in other stacks: +40 mV for each 10¹⁴/cm² (Suarez-Segovia et al., IEEE Electron Device Letters), and +0.12 V for 0.56 nm of its oxide (Zheng et al., IEEE Transactions on Electron Devices, 2022). No measured shift was compared for Lu.", "limits": "There is no silicon channel, gate metal or fixed charge, and the layer was put at the interface by hand. The potentials have no explicit long-range electrostatics. PET-MAD's energies favour large dipoles more than r²SCAN's do, so it probably exaggerates differences between layers. The slab's free faces can set its gap. The melt's height is fixed by an assumed volume for each oxide, which the added thickness mostly repeats.", "note": "This is one small glass. Its step scatters from glass to glass by 0.6 to 1.2 V, depending on the layer, so only the mean of many is a prediction. A state's shares are as the DFT code divides it among the atoms, and another division would give other shares.", "zero_of_the_shifts": "The blank only adds HfO₂ to HfO₂, which should shift nothing, yet its vacuum step lies 0.26 ± 0.05 V from that of the stack with no layer, for an unknown cause. So the zero of these shifts is unsure by about that much, and those from the blank were mostly more negative than the measured ones. This layer's mean shift is negative from the blank and positive from the stack with no layer, so the calculation doesn't show which way it moves a threshold.", "threshold_shift_of_all_cells_V": {"mean": -0.135, "standard_error": 0.084, "cells": 128, "mean_from_the_stack_with_no_layer": 0.13}, "r2SCAN": {"vacuum_step_hafnia_less_silica_eV": -2.29, "slab_gap_eV": 3.604, "highest_filled_state_shares": {"O": 0.91, "Si": 0.0, "Hf": 0.04, "Lu": 0.04, "Al": 0.01}, "lowest_empty_state_shares": {"O": 0.39, "Si": 0.0, "Hf": 0.61, "Lu": 0.0, "Al": 0.0}, "threshold_shift_V": 1.339, "largest_force_left_eV_per_angstrom": 0.085, "dopants": {"Al": {"effective_coordination_number": 4.11, "oxygen_bond_angstrom": 1.788, "share_of_its_oxygens_on_Si": 0.57, "share_of_its_oxygens_on_Hf": 0.29}, "Lu": {"effective_coordination_number": 5.08, "oxygen_bond_angstrom": 2.201, "share_of_its_oxygens_on_Si": 0.28, "share_of_its_oxygens_on_Hf": 0.61}}, "Si_O_Si_bridges": 42, "oxygens_on_one_Si": 12, "O_O_bonds": 0}, "structure_from_the_learned_potentials": {"cell_angstrom": [10.5, 10.5, 29.0], "elements": "O O O O Si O O Si O O O Si O O Si O O Si O O O O O O O O O O Si O Si O Si O O Si O Si O O O O Si O Si O O Si O O Si Si Si O O Si O O O O O Si Si O Si Si O Si Si Si O O O O O O O O O O Hf Hf Hf Hf Hf O Hf O O Hf Hf O O O O O O O O Hf O O O Hf Hf O Hf O O Hf Hf O Hf O O Hf O O O O O O Hf O O Hf Hf Hf O O Hf Hf Hf O Hf O O O O O O O O O Lu O O Al O O O Al Lu O O Al Lu O O Al Lu O O O", "tags": "01000010101100001000110010110110011101110110101010101000111111100011011021212121222121112212122222112212122111122221211112211211211122221111122111111111111111111111", "positions_angstrom": [[1.927, 1.31, 7.812], [0.401, 9.215, 14.118], [3.949, 4.829, 6.041], [0.362, 1.265, 5.691], [1.901, 1.433, 6.179], [4.692, 8.739, 5.557], [6.928, 6.292, 12.594], [2.369, 4.428, 6.171], [6.39, 1.819, 14.684], [0.579, 6.617, 7.615], [2.344, 4.592, 16.158], [4.589, 4.729, 11.63], [9.398, 4.539, 7.392], [5.057, 4.369, 8.242], [8.849, 8.543, 6.236], [2.846, 0.21, 5.665], [3.602, 2.103, 14.098], [0.757, 1.27, 8.928], [10.086, 7.746, 5.515], [2.122, 8.178, 6.036], [1.028, 2.08, 14.838], [9.541, 6.11, 12.55], [7.41, 8.107, 5.604], [7.438, 3.297, 8.617], [3.314, 3.772, 11.17], [5.612, 6.641, 6.85], [4.647, 8.015, 9.869], [2.373, 8.455, 11.136], [5.364, 5.053, 6.811], [9.574, 3.667, 13.715], [2.296, 2.495, 10.991], [6.166, 9.104, 7.675], [8.04, 3.655, 7.14], [1.502, 2.228, 12.391], [9.966, 5.71, 9.447], [9.455, 7.331, 9.237], [9.86, 1.13, 8.124], [2.178, 2.686, 13.798], [3.244, 1.219, 10.719], [1.065, 2.571, 9.894], [2.357, 2.89, 5.617], [8.467, 8.465, 12.999], [8.249, 7.05, 12.098], [6.804, 4.389, 6.33], [9.532, 5.259, 13.93], [1.598, 4.3, 7.626], [5.508, 1.533, 12.023], [5.981, 8.136, 6.367], [9.039, 0.51, 13.527], [1.528, 5.65, 5.416], [4.87, 1.177, 10.613], [9.491, 1.085, 6.537], [5.99, 3.61, 9.293], [8.904, 10.156, 6.085], [3.611, 9.394, 7.863], [0.962, 7.053, 6.097], [5.22, 4.237, 13.116], [0.276, 8.125, 9.635], [8.364, 7.409, 10.482], [1.166, 10.477, 9.748], [5.865, 4.492, 10.641], [9.712, 9.555, 13.112], [3.892, 7.846, 11.329], [8.875, 8.168, 7.811], [4.966, 9.235, 8.754], [0.256, 5.11, 8.13], [3.992, 6.232, 11.643], [1.99, 5.391, 14.835], [3.306, 9.262, 6.263], [1.006, 9.144, 10.606], [5.335, 10.333, 9.865], [8.444, 2.309, 6.317], [2.482, 6.651, 23.522], [5.973, 2.807, 19.511], [2.478, 1.402, 23.525], [0.552, 3.021, 17.693], [5.98, 9.091, 23.58], [0.358, 5.841, 14.83], [4.227, 1.442, 21.57], [9.31, 8.507, 16.17], [9.481, 5.28, 22.05], [4.23, 2.695, 23.155], [0.732, 7.944, 23.152], [9.398, 4.283, 18.28], [7.729, 7.944, 23.152], [6.058, 4.486, 15.74], [0.583, 6.856, 19.443], [9.482, 2.854, 19.705], [7.73, 1.444, 21.57], [0.731, 2.694, 23.153], [0.714, 1.669, 19.477], [2.481, 9.092, 23.584], [3.996, 8.396, 18.374], [0.732, 4.165, 21.764], [0.726, 1.443, 21.568], [2.481, 3.843, 23.582], [9.479, 6.648, 23.522], [7.728, 6.694, 21.568], [1.085, 8.327, 18.09], [2.608, 9.753, 17.861], [5.979, 6.651, 23.522], [9.481, 3.84, 23.576], [0.823, 0.485, 17.6], [2.483, 0.03, 22.056], [7.68, 1.72, 19.376], [5.98, 1.402, 23.525], [5.98, 5.28, 22.051], [2.4, 2.9, 19.573], [0.582, 5.54, 17.977], [7.666, 6.92, 19.484], [4.239, 1.803, 19.394], [7.73, 9.417, 21.764], [5.98, 0.031, 22.055], [9.481, 9.088, 23.576], [5.981, 3.842, 23.579], [5.953, 4.216, 17.611], [4.228, 6.692, 21.565], [5.922, 9.238, 15.959], [5.667, 6.868, 14.893], [9.298, 1.603, 15.841], [4.322, 5.608, 17.909], [4.23, 4.165, 21.765], [4.23, 7.942, 23.152], [9.536, 0.345, 19.836], [5.276, 2.219, 9.471], [7.731, 2.695, 23.153], [5.862, 9.534, 18.289], [4.331, 8.282, 14.739], [4.23, 9.415, 21.766], [7.482, 8.303, 17.97], [2.592, 4.414, 18.086], [4.434, 6.782, 19.512], [9.482, 0.03, 22.053], [0.734, 9.416, 21.766], [2.481, 5.28, 22.052], [7.73, 4.167, 21.763], [5.982, 0.302, 19.905], [9.411, 5.514, 19.924], [2.494, 5.847, 19.805], [2.79, 9.198, 15.937], [8.204, 5.66, 14.788], [9.481, 1.398, 23.525], [0.729, 6.691, 21.568], [9.434, 8.002, 19.627], [7.522, 7.319, 16.061], [7.544, 0.364, 17.794], [4.293, 0.429, 17.896], [5.242, 2.365, 13.542], [7.805, 5.729, 17.778], [7.787, 3.137, 17.816], [2.7, 6.85, 14.763], [0.399, 1.78, 16.473], [0.868, 8.018, 15.633], [5.983, 8.094, 19.828], [4.166, 3.118, 17.78], [9.75, 2.012, 14.148], [9.412, 9.469, 18.103], [10.427, 9.628, 11.688], [6.052, 5.533, 19.878], [6.367, 5.388, 14.13], [7.475, 0.414, 15.486], [2.375, 0.264, 19.811], [2.154, 4.319, 13.658], [4.362, 8.532, 12.77]]}, "structure_after_r2SCAN": {"cell_angstrom": [10.5, 10.5, 29.0], "elements": "O O O O Si O O Si O O O Si O O Si O O Si O O O O O O O O O O Si O Si O Si O O Si O Si O O O O Si O Si O O Si O O Si Si Si O O Si O O O O O Si Si O Si Si O Si Si Si O O O O O O O O O O Hf Hf Hf Hf Hf O Hf O O Hf Hf O O O O O O O O Hf O O O Hf Hf O Hf O O Hf Hf O Hf O O Hf O O O O O O Hf O O Hf Hf Hf O O Hf Hf Hf O Hf O O O O O O O O O Lu O O Al O O O Al Lu O O Al Lu O O Al Lu O O O", "tags": "01000010101100001000110010110110011101110110101010101000111111100011011021212121222121112212122222112212122111122221211112211211211122221111122111111111111111111111", "positions_angstrom": [[1.927, 1.31, 7.812], [0.331, 9.26, 14.007], [3.949, 4.829, 6.041], [0.362, 1.265, 5.691], [1.901, 1.433, 6.179], [4.692, 8.739, 5.557], [6.849, 6.334, 12.5], [2.369, 4.428, 6.171], [6.391, 1.958, 14.584], [0.579, 6.617, 7.615], [2.218, 4.638, 16.004], [4.555, 4.748, 11.551], [9.398, 4.539, 7.392], [5.057, 4.369, 8.242], [8.849, 8.543, 6.236], [2.846, 0.21, 5.665], [3.56, 2.192, 14.095], [0.757, 1.27, 8.928], [10.086, 7.746, 5.515], [2.122, 8.178, 6.036], [0.943, 2.164, 14.717], [9.464, 6.16, 12.432], [7.41, 8.107, 5.604], [7.438, 3.297, 8.617], [3.3, 3.785, 11.08], [5.612, 6.641, 6.85], [4.621, 8.004, 9.832], [2.326, 8.448, 11.12], [5.364, 5.053, 6.811], [9.504, 3.717, 13.564], [2.299, 2.503, 10.916], [6.166, 9.104, 7.675], [8.04, 3.655, 7.14], [1.52, 2.209, 12.315], [9.956, 5.714, 9.443], [9.448, 7.33, 9.204], [9.86, 1.13, 8.124], [2.137, 2.738, 13.714], [3.238, 1.23, 10.632], [1.048, 2.595, 9.855], [2.357, 2.89, 5.617], [8.377, 8.494, 12.945], [8.168, 7.097, 12.008], [6.804, 4.389, 6.33], [9.452, 5.303, 13.8], [1.598, 4.3, 7.626], [5.445, 1.568, 12.005], [5.981, 8.136, 6.367], [8.97, 0.55, 13.403], [1.528, 5.65, 5.416], [4.86, 1.179, 10.579], [9.491, 1.085, 6.537], [5.989, 3.594, 9.273], [8.904, 10.156, 6.085], [3.611, 9.394, 7.863], [0.962, 7.053, 6.097], [5.148, 4.287, 13.054], [0.28, 8.115, 9.584], [8.318, 7.456, 10.41], [1.17, 10.49, 9.757], [5.864, 4.475, 10.622], [9.627, 9.58, 13.012], [3.847, 7.85, 11.27], [8.875, 8.168, 7.811], [4.966, 9.235, 8.754], [0.256, 5.11, 8.13], [3.944, 6.24, 11.577], [1.911, 5.445, 14.673], [3.306, 9.262, 6.263], [0.969, 9.138, 10.567], [5.337, 10.31, 9.89], [8.444, 2.309, 6.317], [2.343, 6.843, 23.339], [5.838, 2.958, 19.338], [2.339, 1.594, 23.342], [0.402, 3.175, 17.536], [5.841, 9.283, 23.397], [0.284, 5.894, 14.674], [4.088, 1.633, 21.387], [9.235, 8.617, 16.024], [9.342, 5.472, 21.867], [4.091, 2.886, 22.971], [0.592, 8.135, 22.969], [9.266, 4.442, 18.106], [7.59, 8.136, 22.969], [5.948, 4.581, 15.626], [0.452, 7.02, 19.257], [9.355, 3.036, 19.551], [7.59, 1.636, 21.386], [0.591, 2.885, 22.97], [0.583, 1.842, 19.308], [2.342, 9.284, 23.401], [3.851, 8.575, 18.245], [0.593, 4.357, 21.581], [0.587, 1.634, 21.385], [2.342, 4.035, 23.399], [9.34, 6.84, 23.339], [7.588, 6.885, 21.384], [0.966, 8.494, 17.937], [2.49, 9.919, 17.661], [5.839, 6.842, 23.339], [9.341, 4.031, 23.392], [0.709, 0.641, 17.454], [2.344, 0.222, 21.872], [7.553, 1.883, 19.199], [5.841, 1.593, 23.342], [5.841, 5.472, 21.868], [2.255, 3.078, 19.41], [0.444, 5.723, 17.772], [7.542, 7.09, 19.301], [4.095, 1.949, 19.216], [7.591, 9.608, 21.581], [5.841, 0.222, 21.871], [9.342, 9.28, 23.392], [5.842, 4.034, 23.396], [5.818, 4.359, 17.488], [4.089, 6.883, 21.382], [5.798, 9.356, 15.824], [5.605, 6.956, 14.782], [9.198, 1.703, 15.692], [4.18, 5.775, 17.729], [4.091, 4.356, 21.582], [4.091, 8.134, 22.969], [9.397, 0.522, 19.664], [5.297, 2.19, 9.426], [7.592, 2.886, 22.97], [5.734, 9.687, 18.108], [4.248, 8.336, 14.626], [4.091, 9.606, 21.582], [7.37, 8.464, 17.793], [2.466, 4.572, 17.93], [4.297, 6.95, 19.33], [9.343, 0.222, 21.869], [0.595, 9.608, 21.583], [2.342, 5.471, 21.869], [7.591, 4.358, 21.58], [5.843, 0.466, 19.725], [9.284, 5.683, 19.742], [2.354, 6.019, 19.632], [2.682, 9.272, 15.792], [8.14, 5.697, 14.685], [9.342, 1.59, 23.342], [0.59, 6.883, 21.385], [9.307, 8.169, 19.459], [7.466, 7.431, 15.899], [7.419, 0.514, 17.625], [4.164, 0.592, 17.702], [5.181, 2.45, 13.488], [7.682, 5.89, 17.605], [7.664, 3.295, 17.669], [2.637, 6.895, 14.635], [0.282, 1.923, 16.329], [0.783, 8.06, 15.526], [5.858, 8.254, 19.638], [4.029, 3.274, 17.633], [9.671, 2.066, 14.0], [9.3, 9.625, 17.935], [10.319, 9.605, 11.585], [5.92, 5.7, 19.697], [6.28, 5.454, 14.031], [7.395, 0.476, 15.328], [2.264, 0.448, 19.647], [2.093, 4.367, 13.506], [4.341, 8.568, 12.681]]}, "run_times": ["melt and quench of 2 cells with the learned potential PET-MAD, 64 runs (164 atoms): 1,995 to 9,779 s each on 4 vCPUs (AMD EPYC, Intel Xeon).", "r²SCAN relaxation, 128 runs (164 atoms): 112 to 1,323 s each on 16 vCPUs (AMD EPYC, Intel Xeon).", "HSE06 single point, 4 runs (164 atoms): 465 to 847 s each on 16 vCPUs (AMD EPYC, Intel Xeon)."]}